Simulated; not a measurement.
{"material": "amorphous Ca₂Sm₂O₅ on GaN", "family": "amorphous insulators on GaN and silicon carbide", "design": {"channel": "GaN", "host": "Ca", "guest": "Sm", "share": 0.5, "nitrogen": 0}, "what": "one periodic stack of amorphous Ca₂Sm₂O₅ and GaN(0001), with two interfaces", "formula": "Ca24Ga120Sm24H18N120O69", "method": "Quenched from the melt with the learned potential PET-MAD, and partly relaxed in r²SCAN (our DFT code) with the channel's inner planes held. The barriers use this stack's line-up, HSE06 edges for the channel, and dielectric-dependent PBE0 edges for the vibrating glass. The channel is two mirrored halves, whose backs are capped with hydrogen and face each other across a gap.", "check_against_measurements": {"summary": "Barriers for holes were compared with 18 photoemission values from three groups, mostly of simple oxides on GaN. A change of insulator within one group's values was 0.63 eV off, against 1.03 eV for predicting no change, but among the metal oxides alone it was hardly better than predicting no change. Barriers for electrons failed the same check (1.6 eV off, no better than no change), and oxynitrides, the interface's own dipole and the other properties are unchecked.", "properties": {"barrier for holes": {"bar": "missed, with an error in a change of 0.63 eV, where 0.5 was allowed and predicting no change gives 1.03", "least_change_taken_as_resolved": "0.65 eV"}}, "failed": {"barrier for electrons": "an error in a change of 1.63 eV, against a bar of 0.50 and 1.60 for predicting no change"}}, "known_limit": "Against 12 measured cases on GaN and SiC, ten of this method's conduction edges were within about 0.8 eV, as often high as low. MgO's was about 3 eV too low, and that of an oxide of Al and Ti 1.5 eV too high. So a change in the barrier for electrons between insulators was no better than predicting none. Where our DFT code holds a lanthanide's 4f shell in the core, it uses pslibrary's PAW files with an added f projector. That projector was set by agreement with VASP, so a repeat in VASP isn't wholly independent.", "caveats": ["The learned potential treated Sm as Y. DFT has Sm with its 4f shell in the core, so the edges leave out any 4f levels.", "By our own rule, a cell is partly crystallised if its cations' strongest Bragg peak is over half a perfect crystal's. Glassy ones have 0.15 to 0.4 of it, and some lie between.", "The hybrid's gaps of these glasses can miss those of real films by about 2 eV either way. Silica's is 9.9 eV against a measured 8.9 (Afanas'ev and Stesmans, 2000), and MgO's barriers on GaN are 2.3 eV for holes and 0.1 for electrons, against a measured 1.2 and 2.8 (Supardan and colleagues, 2019)."], "quench_ps": 13.8, "partly_crystallised": false, "strongest_bragg_peak_of_the_cations": 0.45, "barriers_ev": {"electrons": 1.44, "holes": 0.294}, "r2scan_gap_at_one_k_point_ev": 1.791, "largest_force_left_ev_angstrom": 0.277, "structure_from_learned_potential": {"lattice_angstrom": [[9.567, 5.524, 0.0], [-9.567, 5.524, 0.0], [0.0, 0.0, 48.372]], "sites_fractional": [["Ga", 0.0013, 0.4952, 0.5809], ["Ga", 0.1672, 0.8408, 0.5822], ["Ga", 0.9985, 0.0074, 0.5824], ["Ga", 0.1678, 0.3346, 0.5694], ["Ga", 0.3271, 0.6732, 0.5825], ["Ga", 0.3342, 0.1734, 0.5802], ["Ga", 0.5024, 0.5006, 0.5838], ["Ga", 0.6708, 0.8283, 0.5826], ["Ga", 0.5034, 0.0029, 0.5725], ["Ga", 0.6662, 0.3382, 0.5807], ["Ga", 0.8432, 0.6681, 0.582], ["Ga", 0.8239, 0.1586, 0.5808], ["N", 0.1626, 0.6701, 0.5675], ["N", 0.3351, 0.0042, 0.567], ["N", 0.1658, 0.1658, 0.5652], ["N", 0.3358, 0.507, 0.5685], ["N", 0.5025, 0.8327, 0.5679], ["N", 0.4998, 0.3379, 0.5669], ["N", 0.6699, 0.6627, 0.5681], ["N", 0.8296, 0.9964, 0.5672], ["N", 0.6663, 0.1721, 0.5654], ["N", 0.8374, 0.4998, 0.5671], ["N", 0.0022, 0.8416, 0.568], ["N", 0.9946, 0.3261, 0.566], ["Ga", 0.1657, 0.6673, 0.5271], ["Ga", 0.3314, 1.0, 0.5259], ["Ga", 0.1658, 0.163, 0.525], ["Ga", 0.338, 0.5044, 0.5261], ["Ga", 0.5012, 0.8315, 0.5263], ["Ga", 0.5005, 0.3347, 0.5269], ["Ga", 0.6679, 0.6659, 0.5276], ["Ga", 0.833, 0.9989, 0.527], ["Ga", 0.6683, 0.1695, 0.5253], ["Ga", 0.8338, 0.5007, 0.5269], ["Ga", 0.9996, 0.834, 0.5274], ["Ga", 0.9962, 0.3326, 0.5253], ["N", 0.0, 0.5, 0.5131], ["N", 0.1667, 0.8333, 0.5131], ["N", 0.0, 0.0, 0.5131], ["N", 0.1667, 0.3333, 0.5131], ["N", 0.3333, 0.6667, 0.5131], ["N", 0.3333, 0.1667, 0.5131], ["N", 0.5, 0.5, 0.5131], ["N", 0.6667, 0.8333, 0.5131], ["N", 0.5, 0.0, 0.5131], ["N", 0.6667, 0.3333, 0.5131], ["N", 0.8333, 0.6667, 0.5131], ["N", 0.8333, 0.1667, 0.5131], ["Ga", 0.0, 0.5, 0.4726], ["Ga", 0.1667, 0.8333, 0.4726], ["Ga", 0.0, 0.0, 0.4726], ["Ga", 0.1667, 0.3333, 0.4726], ["Ga", 0.3333, 0.6667, 0.4726], ["Ga", 0.3333, 0.1667, 0.4726], ["Ga", 0.5, 0.5, 0.4726], ["Ga", 0.6667, 0.8333, 0.4726], ["Ga", 0.5, 0.0, 0.4726], ["Ga", 0.6667, 0.3333, 0.4726], ["Ga", 0.8333, 0.6667, 0.4726], ["Ga", 0.8333, 0.1667, 0.4726], ["N", 0.1667, 0.6667, 0.4594], ["N", 0.3333, 1.0, 0.4594], ["N", 0.1667, 0.1667, 0.4594], ["N", 0.3333, 0.5, 0.4594], ["N", 0.5, 0.8333, 0.4594], ["N", 0.5, 0.3333, 0.4594], ["N", 0.6667, 0.6667, 0.4594], ["N", 0.8333, 1.0, 0.4594], ["N", 0.6667, 0.1667, 0.4594], ["N", 0.8333, 0.5, 0.4594], ["N", 0.0, 0.8333, 0.4594], ["N", 1.0, 0.3333, 0.4594], ["Ga", 0.1667, 0.6667, 0.419], ["Ga", 0.3333, 1.0, 0.419], ["Ga", 0.1667, 0.1667, 0.419], ["Ga", 0.3333, 0.5, 0.419], ["Ga", 0.5, 0.8333, 0.419], ["Ga", 0.5, 0.3333, 0.419], ["Ga", 0.6667, 0.6667, 0.419], ["Ga", 0.8333, 1.0, 0.419], ["Ga", 0.6667, 0.1667, 0.419], ["Ga", 0.8333, 0.5, 0.419], ["Ga", 0.0, 0.8333, 0.419], ["Ga", 1.0, 0.3333, 0.419], ["N", 0.0, 0.5, 0.4057], ["N", 0.1667, 0.8333, 0.4057], ["N", 0.0, 0.0, 0.4057], ["N", 0.1667, 0.3333, 0.4057], ["N", 0.3333, 0.6667, 0.4057], ["N", 0.3333, 0.1667, 0.4057], ["N", 0.5, 0.5, 0.4057], ["N", 0.6667, 0.8333, 0.4057], ["N", 0.5, 0.0, 0.4057], ["N", 0.6667, 0.3333, 0.4057], ["N", 0.8333, 0.6667, 0.4057], ["N", 0.8333, 0.1667, 0.4057], ["Ga", 0.0, 0.5, 0.3653], ["Ga", 0.1667, 0.8333, 0.3653], ["Ga", 0.0, 0.0, 0.3653], ["Ga", 0.1667, 0.3333, 0.3653], ["Ga", 0.3333, 0.6667, 0.3653], ["Ga", 0.3333, 0.1667, 0.3653], ["Ga", 0.5, 0.5, 0.3653], ["Ga", 0.6667, 0.8333, 0.3653], ["Ga", 0.5, 0.0, 0.3653], ["Ga", 0.6667, 0.3333, 0.3653], ["Ga", 0.8333, 0.6667, 0.3653], ["Ga", 0.8333, 0.1667, 0.3653], ["N", 0.1667, 0.6667, 0.352], ["N", 0.3333, 1.0, 0.352], ["N", 0.1667, 0.1667, 0.352], ["N", 0.3333, 0.5, 0.352], ["N", 0.5, 0.8333, 0.352], ["N", 0.5, 0.3333, 0.352], ["N", 0.6667, 0.6667, 0.352], ["N", 0.8333, 1.0, 0.352], ["N", 0.6667, 0.1667, 0.352], ["N", 0.8333, 0.5, 0.352], ["N", 0.0, 0.8333, 0.352], ["N", 1.0, 0.3333, 0.352], ["H", 0.3333, 1.0, 0.3309], ["H", 0.1667, 0.1667, 0.3309], ["H", 0.3333, 0.5, 0.3309], ["H", 0.5, 0.8333, 0.3309], ["H", 0.6667, 0.6667, 0.3309], ["H", 0.6667, 0.1667, 0.3309], ["H", 0.8333, 0.5, 0.3309], ["H", 0.0, 0.8333, 0.3309], ["H", 1.0, 0.3333, 0.3309], ["Ga", 0.0075, 0.5031, 0.9989], ["Ga", 0.1717, 0.8431, 0.9966], ["Ga", 0.9993, 0.9987, 0.0079], ["Ga", 0.1738, 0.3311, 0.9997], ["Ga", 0.3289, 0.6641, 0.9988], ["Ga", 0.3385, 0.1656, 0.0], ["Ga", 0.5076, 0.5118, 0.9974], ["Ga", 0.6655, 0.8327, 0.996], ["Ga", 0.5015, 0.9973, 0.0011], ["Ga", 0.6677, 0.3329, 0.0084], ["Ga", 0.8336, 0.6602, 0.998], ["Ga", 0.8449, 0.1786, 0.9987], ["N", 0.1669, 0.6742, 0.0125], ["N", 0.3364, 0.0008, 0.0139], ["N", 0.1699, 0.1634, 0.0143], ["N", 0.3374, 0.5, 0.0126], ["N", 0.5007, 0.8282, 0.0128], ["N", 0.5028, 0.3402, 0.013], ["N", 0.6736, 0.6724, 0.0121], ["N", 0.8321, 0.0028, 0.0118], ["N", 0.6731, 0.1677, 0.0139], ["N", 0.8379, 0.4987, 0.014], ["N", 0.9988, 0.8299, 0.0124], ["N", 0.0103, 0.338, 0.0134], ["Ga", 0.1674, 0.6682, 0.0528], ["Ga", 0.333, 0.9992, 0.0536], ["Ga", 0.1687, 0.1684, 0.0547], ["Ga", 0.3343, 0.5007, 0.053], ["Ga", 0.4998, 0.8313, 0.053], ["Ga", 0.4983, 0.3349, 0.0542], ["Ga", 0.6674, 0.6677, 0.0526], ["Ga", 0.8302, 0.9996, 0.0537], ["Ga", 0.6673, 0.1648, 0.0546], ["Ga", 0.8364, 0.502, 0.0545], ["Ga", 0.0004, 0.8304, 0.0538], ["Ga", 0.0017, 0.3345, 0.0534], ["N", 0.0, 0.5, 0.0669], ["N", 0.1667, 0.8333, 0.0669], ["N", 0.0, 0.0, 0.0669], ["N", 0.1667, 0.3333, 0.0669], ["N", 0.3333, 0.6667, 0.0669], ["N", 0.3333, 0.1667, 0.0669], ["N", 0.5, 0.5, 0.0669], ["N", 0.6667, 0.8333, 0.0669], ["N", 0.5, 0.0, 0.0669], ["N", 0.6667, 0.3333, 0.0669], ["N", 0.8333, 0.6667, 0.0669], ["N", 0.8333, 0.1667, 0.0669], ["Ga", 0.0, 0.5, 0.1074], ["Ga", 0.1667, 0.8333, 0.1074], ["Ga", 0.0, 0.0, 0.1074], ["Ga", 0.1667, 0.3333, 0.1074], ["Ga", 0.3333, 0.6667, 0.1074], ["Ga", 0.3333, 0.1667, 0.1074], ["Ga", 0.5, 0.5, 0.1074], ["Ga", 0.6667, 0.8333, 0.1074], ["Ga", 0.5, 0.0, 0.1074], ["Ga", 0.6667, 0.3333, 0.1074], ["Ga", 0.8333, 0.6667, 0.1074], ["Ga", 0.8333, 0.1667, 0.1074], ["N", 0.1667, 0.6667, 0.1206], ["N", 0.3333, 1.0, 0.1206], ["N", 0.1667, 0.1667, 0.1206], ["N", 0.3333, 0.5, 0.1206], ["N", 0.5, 0.8333, 0.1206], ["N", 0.5, 0.3333, 0.1206], ["N", 0.6667, 0.6667, 0.1206], ["N", 0.8333, 1.0, 0.1206], ["N", 0.6667, 0.1667, 0.1206], ["N", 0.8333, 0.5, 0.1206], ["N", 0.0, 0.8333, 0.1206], ["N", 1.0, 0.3333, 0.1206], ["Ga", 0.1667, 0.6667, 0.1611], ["Ga", 0.3333, 1.0, 0.1611], ["Ga", 0.1667, 0.1667, 0.1611], ["Ga", 0.3333, 0.5, 0.1611], ["Ga", 0.5, 0.8333, 0.1611], ["Ga", 0.5, 0.3333, 0.1611], ["Ga", 0.6667, 0.6667, 0.1611], ["Ga", 0.8333, 1.0, 0.1611], ["Ga", 0.6667, 0.1667, 0.1611], ["Ga", 0.8333, 0.5, 0.1611], ["Ga", 0.0, 0.8333, 0.1611], ["Ga", 1.0, 0.3333, 0.1611], ["N", 0.0, 0.5, 0.1743], ["N", 0.1667, 0.8333, 0.1743], ["N", 0.0, 0.0, 0.1743], ["N", 0.1667, 0.3333, 0.1743], ["N", 0.3333, 0.6667, 0.1743], ["N", 0.3333, 0.1667, 0.1743], ["N", 0.5, 0.5, 0.1743], ["N", 0.6667, 0.8333, 0.1743], ["N", 0.5, 0.0, 0.1743], ["N", 0.6667, 0.3333, 0.1743], ["N", 0.8333, 0.6667, 0.1743], ["N", 0.8333, 0.1667, 0.1743], ["Ga", 0.0, 0.5, 0.2148], ["Ga", 0.1667, 0.8333, 0.2148], ["Ga", 0.0, 0.0, 0.2148], ["Ga", 0.1667, 0.3333, 0.2148], ["Ga", 0.3333, 0.6667, 0.2148], ["Ga", 0.3333, 0.1667, 0.2148], ["Ga", 0.5, 0.5, 0.2148], ["Ga", 0.6667, 0.8333, 0.2148], ["Ga", 0.5, 0.0, 0.2148], ["Ga", 0.6667, 0.3333, 0.2148], ["Ga", 0.8333, 0.6667, 0.2148], ["Ga", 0.8333, 0.1667, 0.2148], ["N", 0.1667, 0.6667, 0.228], ["N", 0.3333, 1.0, 0.228], ["N", 0.1667, 0.1667, 0.228], ["N", 0.3333, 0.5, 0.228], ["N", 0.5, 0.8333, 0.228], ["N", 0.5, 0.3333, 0.228], ["N", 0.6667, 0.6667, 0.228], ["N", 0.8333, 1.0, 0.228], ["N", 0.6667, 0.1667, 0.228], ["N", 0.8333, 0.5, 0.228], ["N", 0.0, 0.8333, 0.228], ["N", 1.0, 0.3333, 0.228], ["H", 0.3333, 1.0, 0.2491], ["H", 0.1667, 0.1667, 0.2491], ["H", 0.3333, 0.5, 0.2491], ["H", 0.5, 0.8333, 0.2491], ["H", 0.6667, 0.6667, 0.2491], ["H", 0.6667, 0.1667, 0.2491], ["H", 0.8333, 0.5, 0.2491], ["H", 0.0, 0.8333, 0.2491], ["H", 1.0, 0.3333, 0.2491], ["Sm", 0.2183, 0.2653, 0.8741], ["O", 0.5785, 0.5642, 0.8056], ["O", 0.3172, 0.1811, 0.9063], ["O", 0.709, 0.268, 0.7318], ["Ca", 0.1247, 0.2986, 0.6338], ["Ca", 0.3742, 0.8973, 0.647], ["O", 0.7759, 0.3737, 0.852], ["O", 0.0013, 0.4947, 0.9614], ["Sm", 0.7428, 0.4396, 0.7018], ["O", 0.0565, 0.9793, 0.6858], ["O", 0.9726, 0.467, 0.9073], ["O", 0.7787, 0.5792, 0.7374], ["Sm", 0.0277, 0.1615, 0.6984], ["O", 0.5619, 0.9054, 0.6667], ["Ca", 0.5585, 0.2764, 0.8787], ["O", 0.6245, 0.3123, 0.792], ["O", 0.9523, 0.2296, 0.6626], ["O", 0.7316, 0.7688, 0.68], ["O", 0.3166, 0.6994, 0.6192], ["Ca", 0.9039, 0.5889, 0.8767], ["O", 0.5763, 0.4667, 0.6792], ["O", 0.522, 0.0045, 0.9647], ["O", 0.4995, 0.9445, 0.7328], ["O", 0.5066, 0.0746, 0.8504], ["Sm", 0.1751, 0.076, 0.7638], ["O", 0.2074, 0.9449, 0.7983], ["O", 0.3641, 0.0756, 0.6657], ["Ca", 0.4629, 0.6791, 0.6445], ["O", 0.6138, 0.7401, 0.897], ["Ca", 0.5378, 0.9155, 0.8774], ["Sm", 0.6959, 0.0478, 0.9382], ["O", 0.6349, 0.2117, 0.9213], ["O", 0.662, 0.3427, 0.6181], ["O", 0.2728, 0.7033, 0.7933], ["Sm", 0.3623, 0.8983, 0.8238], ["O", 0.0025, 0.0718, 0.7427], ["Sm", 0.5894, 0.8109, 0.7046], ["Ca", 0.2042, 0.5881, 0.8385], ["O", 0.1824, 0.2947, 0.9627], ["O", 0.8249, 0.729, 0.8511], ["O", 0.502, 0.5049, 0.6223], ["O", 0.752, 0.0434, 0.8966], ["O", 0.6748, 0.7996, 0.6201], ["Sm", 0.0318, 0.8455, 0.8303], ["Ca", 0.4778, 0.8021, 0.7696], ["Ca", 0.2508, 0.9597, 0.7052], ["O", 0.537, 0.0033, 0.7927], ["O", 0.4277, 0.5338, 0.7446], ["Ca", 0.5571, 0.6299, 0.8528], ["O", 0.171, 0.8776, 0.9593], ["O", 0.521, 0.5396, 0.9591], ["O", 0.6585, 0.2703, 0.6712], ["O", 0.9355, 0.6524, 0.7973], ["O", 0.933, 0.8678, 0.9114], ["O", 0.4375, 0.3769, 0.8552], ["Ca", 0.014, 0.196, 0.8175], ["Sm", 0.8688, 0.9556, 0.8767], ["Sm", 0.1394, 0.5645, 0.7008], ["Sm", 0.487, 0.2895, 0.6481], ["Ca", 0.6266, 0.0951, 0.6961], ["O", 0.389, 0.8346, 0.9149], ["Sm", 0.0794, 0.3659, 0.934], ["O", 0.0782, 0.5534, 0.7444], ["O", 0.2918, 0.6354, 0.9619], ["Sm", 0.5283, 0.1382, 0.7579], ["O", 0.8125, 0.0911, 0.8425], ["O", 0.0173, 0.4601, 0.6176], ["Sm", 0.1629, 0.0315, 0.6455], ["O", 0.2433, 0.2697, 0.6687], ["O", 0.3157, 0.1957, 0.6166], ["Ca", 0.8042, 0.0647, 0.7523], ["Ca", 0.1965, 0.429, 0.7611], ["O", 0.8785, 0.6669, 0.6196], ["Sm", 0.7982, 0.4197, 0.9367], ["Ca", 0.8484, 0.4191, 0.7653], ["Ca", 0.4224, 0.3347, 0.8095], ["O", 0.2123, 0.2637, 0.7894], ["O", 0.1571, 0.3724, 0.7162], ["Ca", 0.1574, 0.6983, 0.9367], ["O", 0.8686, 0.2053, 0.961], ["O", 0.0669, 0.0531, 0.8499], ["Ca", 0.7921, 0.9905, 0.6483], ["O", 0.3607, 0.1541, 0.7392], ["O", 0.101, 0.8705, 0.741], ["Sm", 0.8287, 0.3186, 0.6427], ["O", 0.1336, 0.7491, 0.8498], ["O", 0.6708, 0.8385, 0.9575], ["O", 0.3541, 0.1771, 0.9632], ["O", 0.6813, 0.817, 0.7502], ["Sm", 0.7444, 0.7018, 0.9291], ["O", 0.378, 0.6152, 0.6882], ["O", 0.009, 0.0578, 0.6192], ["Sm", 0.6316, 0.6082, 0.7622], ["Ca", 0.7452, 0.5197, 0.8211], ["Sm", 0.3715, 0.4289, 0.7018], ["Ca", 0.3986, 0.0417, 0.9342], ["Sm", 0.698, 0.1789, 0.8206], ["O", 0.9372, 0.5044, 0.6777], ["Ca", 0.8943, 0.2671, 0.876], ["O", 0.7224, 0.5139, 0.9071], ["O", 0.2093, 0.7634, 0.6793], ["Sm", 0.4449, 0.6833, 0.9295], ["Sm", 0.1138, 0.7336, 0.7706], ["Sm", 0.377, 0.348, 0.9379], ["O", 0.7893, 0.0318, 0.7059], ["Ca", 0.9019, 0.8399, 0.7189], ["O", 0.1844, 0.8742, 0.6196], ["O", 0.4294, 0.7523, 0.8447], ["O", 0.8212, 0.6149, 0.9616], ["O", 0.2949, 0.4623, 0.9131], ["Ca", 0.0664, 0.6609, 0.6407], ["O", 0.8735, 0.246, 0.787], ["O", 0.1116, 0.3618, 0.8508], ["Ca", 0.107, 0.0448, 0.9328], ["O", 0.7739, 0.1346, 0.6166], ["O", 0.0415, 0.1886, 0.9055], ["Sm", 0.7078, 0.64, 0.6444]]}, "structure_after_r2scan": {"lattice_angstrom": [[9.567, 5.524, 0.0], [-9.567, 5.524, 0.0], [0.0, 0.0, 48.372]], "sites_fractional": [["Ga", 0.0004, 0.4932, 0.5798], ["Ga", 0.1682, 0.838, 0.5808], ["Ga", 0.9974, 0.0052, 0.5819], ["Ga", 0.1649, 0.3328, 0.5699], ["Ga", 0.3264, 0.6694, 0.5823], ["Ga", 0.3321, 0.1711, 0.5801], ["Ga", 0.5002, 0.4981, 0.5833], ["Ga", 0.6696, 0.8264, 0.5828], ["Ga", 0.5053, 0.0033, 0.5735], ["Ga", 0.6661, 0.3393, 0.5807], ["Ga", 0.8455, 0.6687, 0.5812], ["Ga", 0.8211, 0.1543, 0.5808], ["N", 0.1631, 0.6676, 0.5668], ["N", 0.3367, 0.0042, 0.5668], ["N", 0.1645, 0.1651, 0.5651], ["N", 0.3342, 0.5042, 0.5679], ["N", 0.5018, 0.8317, 0.568], ["N", 0.4982, 0.3356, 0.5667], ["N", 0.6697, 0.6608, 0.568], ["N", 0.8281, 0.9936, 0.5668], ["N", 0.6666, 0.1731, 0.5654], ["N", 0.8373, 0.4996, 0.5666], ["N", 0.004, 0.8416, 0.5673], ["N", 0.9916, 0.3224, 0.5656], ["Ga", 0.166, 0.6671, 0.5269], ["Ga", 0.3323, 0.0004, 0.5261], ["Ga", 0.1658, 0.1632, 0.5252], ["Ga", 0.3375, 0.5038, 0.5263], ["Ga", 0.5012, 0.8316, 0.5267], ["Ga", 0.5003, 0.3344, 0.527], ["Ga", 0.6678, 0.6656, 0.5277], ["Ga", 0.8327, 0.9986, 0.527], ["Ga", 0.6682, 0.1696, 0.5256], ["Ga", 0.8336, 0.5005, 0.5268], ["Ga", 0.9999, 0.8342, 0.5272], ["Ga", 0.996, 0.332, 0.5253], ["N", 0.0, 0.5, 0.5131], ["N", 0.1667, 0.8333, 0.5131], ["N", 0.0, 0.0, 0.5131], ["N", 0.1667, 0.3333, 0.5131], ["N", 0.3333, 0.6667, 0.5131], ["N", 0.3333, 0.1667, 0.5131], ["N", 0.5, 0.5, 0.5131], ["N", 0.6667, 0.8333, 0.5131], ["N", 0.5, 0.0, 0.5131], ["N", 0.6667, 0.3333, 0.5131], ["N", 0.8333, 0.6667, 0.5131], ["N", 0.8333, 0.1667, 0.5131], ["Ga", 0.0, 0.5, 0.4726], ["Ga", 0.1667, 0.8333, 0.4726], ["Ga", 0.0, 0.0, 0.4726], ["Ga", 0.1667, 0.3333, 0.4726], ["Ga", 0.3333, 0.6667, 0.4726], ["Ga", 0.3333, 0.1667, 0.4726], ["Ga", 0.5, 0.5, 0.4726], ["Ga", 0.6667, 0.8333, 0.4726], ["Ga", 0.5, 0.0, 0.4726], ["Ga", 0.6667, 0.3333, 0.4726], ["Ga", 0.8333, 0.6667, 0.4726], ["Ga", 0.8333, 0.1667, 0.4726], ["N", 0.1667, 0.6667, 0.4594], ["N", 0.3333, 1.0, 0.4594], ["N", 0.1667, 0.1667, 0.4594], ["N", 0.3333, 0.5, 0.4594], ["N", 0.5, 0.8333, 0.4594], ["N", 0.5, 0.3333, 0.4594], ["N", 0.6667, 0.6667, 0.4594], ["N", 0.8333, 1.0, 0.4594], ["N", 0.6667, 0.1667, 0.4594], ["N", 0.8333, 0.5, 0.4594], ["N", 0.0, 0.8333, 0.4594], ["N", 1.0, 0.3333, 0.4594], ["Ga", 0.1667, 0.6667, 0.419], ["Ga", 0.3333, 1.0, 0.419], ["Ga", 0.1667, 0.1667, 0.419], ["Ga", 0.3333, 0.5, 0.419], ["Ga", 0.5, 0.8333, 0.419], ["Ga", 0.5, 0.3333, 0.419], ["Ga", 0.6667, 0.6667, 0.419], ["Ga", 0.8333, 1.0, 0.419], ["Ga", 0.6667, 0.1667, 0.419], ["Ga", 0.8333, 0.5, 0.419], ["Ga", 0.0, 0.8333, 0.419], ["Ga", 1.0, 0.3333, 0.419], ["N", 0.0, 0.5, 0.4057], ["N", 0.1667, 0.8333, 0.4057], ["N", 0.0, 0.0, 0.4057], ["N", 0.1667, 0.3333, 0.4057], ["N", 0.3333, 0.6667, 0.4057], ["N", 0.3333, 0.1667, 0.4057], ["N", 0.5, 0.5, 0.4057], ["N", 0.6667, 0.8333, 0.4057], ["N", 0.5, 0.0, 0.4057], ["N", 0.6667, 0.3333, 0.4057], ["N", 0.8333, 0.6667, 0.4057], ["N", 0.8333, 0.1667, 0.4057], ["Ga", 0.0, 0.5, 0.3653], ["Ga", 0.1667, 0.8333, 0.3653], ["Ga", 0.0, 0.0, 0.3653], ["Ga", 0.1667, 0.3333, 0.3653], ["Ga", 0.3333, 0.6667, 0.3653], ["Ga", 0.3333, 0.1667, 0.3653], ["Ga", 0.5, 0.5, 0.3653], ["Ga", 0.6667, 0.8333, 0.3653], ["Ga", 0.5, 0.0, 0.3653], ["Ga", 0.6667, 0.3333, 0.3653], ["Ga", 0.8333, 0.6667, 0.3653], ["Ga", 0.8333, 0.1667, 0.3653], ["N", 0.1667, 0.6667, 0.352], ["N", 0.3333, 1.0, 0.352], ["N", 0.1667, 0.1667, 0.352], ["N", 0.3333, 0.5, 0.352], ["N", 0.5, 0.8333, 0.352], ["N", 0.5, 0.3333, 0.352], ["N", 0.6667, 0.6667, 0.352], ["N", 0.8333, 1.0, 0.352], ["N", 0.6667, 0.1667, 0.352], ["N", 0.8333, 0.5, 0.352], ["N", 0.0, 0.8333, 0.352], ["N", 1.0, 0.3333, 0.352], ["H", 0.3333, 1.0, 0.3309], ["H", 0.1667, 0.1667, 0.3309], ["H", 0.3333, 0.5, 0.3309], ["H", 0.5, 0.8333, 0.3309], ["H", 0.6667, 0.6667, 0.3309], ["H", 0.6667, 0.1667, 0.3309], ["H", 0.8333, 0.5, 0.3309], ["H", 0.0, 0.8333, 0.3309], ["H", 1.0, 0.3333, 0.3309], ["Ga", 0.0062, 0.5035, 0.9995], ["Ga", 0.1694, 0.8437, 0.9976], ["Ga", 0.9996, 0.0013, 0.0072], ["Ga", 0.167, 0.3251, 0.9999], ["Ga", 0.3248, 0.6601, 0.9984], ["Ga", 0.3367, 0.1677, 0.9991], ["Ga", 0.5028, 0.5085, 0.9976], ["Ga", 0.6636, 0.8318, 0.9972], ["Ga", 0.4955, 0.9939, 0.0012], ["Ga", 0.6652, 0.332, 0.0089], ["Ga", 0.8323, 0.6599, 0.9992], ["Ga", 0.8407, 0.1812, 0.9988], ["N", 0.1668, 0.6748, 0.0128], ["N", 0.3344, 0.0032, 0.014], ["N", 0.1705, 0.1628, 0.015], ["N", 0.3318, 0.496, 0.0125], ["N", 0.4971, 0.8252, 0.0129], ["N", 0.501, 0.3398, 0.0133], ["N", 0.6707, 0.6707, 0.0125], ["N", 0.8315, 0.0051, 0.0115], ["N", 0.6669, 0.1644, 0.014], ["N", 0.8362, 0.4973, 0.0144], ["N", 0.9964, 0.831, 0.0129], ["N", 0.0065, 0.3374, 0.0138], ["Ga", 0.1676, 0.6686, 0.0529], ["Ga", 0.3328, 0.0, 0.0535], ["Ga", 0.169, 0.1682, 0.0548], ["Ga", 0.3332, 0.5, 0.0528], ["Ga", 0.499, 0.8307, 0.053], ["Ga", 0.4975, 0.3347, 0.0541], ["Ga", 0.6668, 0.6672, 0.0527], ["Ga", 0.8305, 0.0001, 0.0534], ["Ga", 0.6665, 0.164, 0.0545], ["Ga", 0.8362, 0.5018, 0.0546], ["Ga", 0.0002, 0.8311, 0.0538], ["Ga", 0.0014, 0.3344, 0.0535], ["N", 0.0, 0.5, 0.0669], ["N", 0.1667, 0.8333, 0.0669], ["N", 0.0, 0.0, 0.0669], ["N", 0.1667, 0.3333, 0.0669], ["N", 0.3333, 0.6667, 0.0669], ["N", 0.3333, 0.1667, 0.0669], ["N", 0.5, 0.5, 0.0669], ["N", 0.6667, 0.8333, 0.0669], ["N", 0.5, 0.0, 0.0669], ["N", 0.6667, 0.3333, 0.0669], ["N", 0.8333, 0.6667, 0.0669], ["N", 0.8333, 0.1667, 0.0669], ["Ga", 0.0, 0.5, 0.1074], ["Ga", 0.1667, 0.8333, 0.1074], ["Ga", 0.0, 0.0, 0.1074], ["Ga", 0.1667, 0.3333, 0.1074], ["Ga", 0.3333, 0.6667, 0.1074], ["Ga", 0.3333, 0.1667, 0.1074], ["Ga", 0.5, 0.5, 0.1074], ["Ga", 0.6667, 0.8333, 0.1074], ["Ga", 0.5, 0.0, 0.1074], ["Ga", 0.6667, 0.3333, 0.1074], ["Ga", 0.8333, 0.6667, 0.1074], ["Ga", 0.8333, 0.1667, 0.1074], ["N", 0.1667, 0.6667, 0.1206], ["N", 0.3333, 1.0, 0.1206], ["N", 0.1667, 0.1667, 0.1206], ["N", 0.3333, 0.5, 0.1206], ["N", 0.5, 0.8333, 0.1206], ["N", 0.5, 0.3333, 0.1206], ["N", 0.6667, 0.6667, 0.1206], ["N", 0.8333, 1.0, 0.1206], ["N", 0.6667, 0.1667, 0.1206], ["N", 0.8333, 0.5, 0.1206], ["N", 0.0, 0.8333, 0.1206], ["N", 1.0, 0.3333, 0.1206], ["Ga", 0.1667, 0.6667, 0.1611], ["Ga", 0.3333, 1.0, 0.1611], ["Ga", 0.1667, 0.1667, 0.1611], ["Ga", 0.3333, 0.5, 0.1611], ["Ga", 0.5, 0.8333, 0.1611], ["Ga", 0.5, 0.3333, 0.1611], ["Ga", 0.6667, 0.6667, 0.1611], ["Ga", 0.8333, 1.0, 0.1611], ["Ga", 0.6667, 0.1667, 0.1611], ["Ga", 0.8333, 0.5, 0.1611], ["Ga", 0.0, 0.8333, 0.1611], ["Ga", 1.0, 0.3333, 0.1611], ["N", 0.0, 0.5, 0.1743], ["N", 0.1667, 0.8333, 0.1743], ["N", 0.0, 0.0, 0.1743], ["N", 0.1667, 0.3333, 0.1743], ["N", 0.3333, 0.6667, 0.1743], ["N", 0.3333, 0.1667, 0.1743], ["N", 0.5, 0.5, 0.1743], ["N", 0.6667, 0.8333, 0.1743], ["N", 0.5, 0.0, 0.1743], ["N", 0.6667, 0.3333, 0.1743], ["N", 0.8333, 0.6667, 0.1743], ["N", 0.8333, 0.1667, 0.1743], ["Ga", 0.0, 0.5, 0.2148], ["Ga", 0.1667, 0.8333, 0.2148], ["Ga", 0.0, 0.0, 0.2148], ["Ga", 0.1667, 0.3333, 0.2148], ["Ga", 0.3333, 0.6667, 0.2148], ["Ga", 0.3333, 0.1667, 0.2148], ["Ga", 0.5, 0.5, 0.2148], ["Ga", 0.6667, 0.8333, 0.2148], ["Ga", 0.5, 0.0, 0.2148], ["Ga", 0.6667, 0.3333, 0.2148], ["Ga", 0.8333, 0.6667, 0.2148], ["Ga", 0.8333, 0.1667, 0.2148], ["N", 0.1667, 0.6667, 0.228], ["N", 0.3333, 1.0, 0.228], ["N", 0.1667, 0.1667, 0.228], ["N", 0.3333, 0.5, 0.228], ["N", 0.5, 0.8333, 0.228], ["N", 0.5, 0.3333, 0.228], ["N", 0.6667, 0.6667, 0.228], ["N", 0.8333, 1.0, 0.228], ["N", 0.6667, 0.1667, 0.228], ["N", 0.8333, 0.5, 0.228], ["N", 0.0, 0.8333, 0.228], ["N", 1.0, 0.3333, 0.228], ["H", 0.3333, 1.0, 0.2491], ["H", 0.1667, 0.1667, 0.2491], ["H", 0.3333, 0.5, 0.2491], ["H", 0.5, 0.8333, 0.2491], ["H", 0.6667, 0.6667, 0.2491], ["H", 0.6667, 0.1667, 0.2491], ["H", 0.8333, 0.5, 0.2491], ["H", 0.0, 0.8333, 0.2491], ["H", 1.0, 0.3333, 0.2491], ["Sm", 0.2135, 0.2583, 0.8734], ["O", 0.5663, 0.564, 0.809], ["O", 0.3044, 0.1628, 0.905], ["O", 0.6988, 0.2563, 0.7328], ["Ca", 0.1502, 0.2941, 0.6341], ["Ca", 0.3756, 0.8862, 0.6457], ["O", 0.7628, 0.3654, 0.8532], ["O", 0.0068, 0.5036, 0.9623], ["Sm", 0.7499, 0.4393, 0.7024], ["O", 0.0544, 0.9662, 0.6867], ["O", 0.9622, 0.4677, 0.9076], ["O", 0.7844, 0.5918, 0.7375], ["Sm", 0.0244, 0.1517, 0.6984], ["O", 0.5558, 0.8908, 0.6663], ["Ca", 0.5452, 0.2513, 0.8771], ["O", 0.6133, 0.3129, 0.7921], ["O", 0.9652, 0.2261, 0.6603], ["O", 0.7353, 0.7656, 0.6791], ["O", 0.3153, 0.6856, 0.6192], ["Ca", 0.8862, 0.5775, 0.8775], ["O", 0.5785, 0.4632, 0.6805], ["O", 0.4923, 0.9807, 0.9647], ["O", 0.4598, 0.9383, 0.7308], ["O", 0.493, 0.0618, 0.8508], ["Sm", 0.1669, 0.0818, 0.7636], ["O", 0.1924, 0.9386, 0.7978], ["O", 0.3652, 0.0601, 0.6656], ["Ca", 0.4596, 0.6648, 0.6451], ["O", 0.6237, 0.7654, 0.8966], ["Ca", 0.5209, 0.9052, 0.8779], ["Sm", 0.6795, 0.0454, 0.9389], ["O", 0.5967, 0.2129, 0.924], ["O", 0.665, 0.3535, 0.618], ["O", 0.2526, 0.6819, 0.792], ["Sm", 0.3435, 0.8861, 0.8233], ["O", 0.9795, 0.0483, 0.7435], ["Sm", 0.5826, 0.7918, 0.7048], ["Ca", 0.1921, 0.5785, 0.8377], ["O", 0.1341, 0.2564, 0.9647], ["O", 0.8041, 0.7059, 0.8539], ["O", 0.4917, 0.497, 0.6215], ["O", 0.7333, 0.0639, 0.8957], ["O", 0.6723, 0.7919, 0.6197], ["Sm", 0.0076, 0.8367, 0.8305], ["Ca", 0.4571, 0.7954, 0.7666], ["Ca", 0.2532, 0.9427, 0.7046], ["O", 0.5195, 0.9939, 0.7915], ["O", 0.433, 0.5589, 0.7469], ["Ca", 0.5518, 0.6265, 0.8543], ["O", 0.1654, 0.8792, 0.9608], ["O", 0.5133, 0.538, 0.9602], ["O", 0.6576, 0.2622, 0.6716], ["O", 0.898, 0.6547, 0.796], ["O", 0.9405, 0.8843, 0.9143], ["O", 0.4405, 0.3693, 0.8558], ["Ca", 0.006, 0.1946, 0.8172], ["Sm", 0.8585, 0.9671, 0.8792], ["Sm", 0.1395, 0.5501, 0.6996], ["Sm", 0.4799, 0.2808, 0.6494], ["Ca", 0.6055, 0.0788, 0.6952], ["O", 0.3712, 0.824, 0.915], ["Sm", 0.0968, 0.3803, 0.9345], ["O", 0.0564, 0.5379, 0.7431], ["O", 0.279, 0.6203, 0.9617], ["Sm", 0.5065, 0.1366, 0.7571], ["O", 0.8094, 0.0896, 0.8426], ["O", 0.019, 0.4567, 0.6158], ["Sm", 0.1523, 0.0082, 0.6452], ["O", 0.2501, 0.2579, 0.6701], ["O", 0.3052, 0.1897, 0.6162], ["Ca", 0.7956, 0.0692, 0.7512], ["Ca", 0.1972, 0.4452, 0.7634], ["O", 0.8919, 0.6747, 0.6181], ["Sm", 0.7944, 0.4112, 0.9397], ["Ca", 0.8338, 0.4075, 0.766], ["Ca", 0.4133, 0.339, 0.8095], ["O", 0.2046, 0.273, 0.7901], ["O", 0.1559, 0.3582, 0.7201], ["Ca", 0.15, 0.7012, 0.9376], ["O", 0.8387, 0.2247, 0.9619], ["O", 0.0542, 0.0512, 0.8492], ["Ca", 0.7862, 0.9805, 0.6484], ["O", 0.3558, 0.1906, 0.7367], ["O", 0.1074, 0.8743, 0.74], ["Sm", 0.8305, 0.3103, 0.6422], ["O", 0.107, 0.7274, 0.8489], ["O", 0.6696, 0.8401, 0.9588], ["O", 0.3557, 0.1897, 0.9623], ["O", 0.6728, 0.8299, 0.7521], ["Sm", 0.7508, 0.7137, 0.9312], ["O", 0.3717, 0.5937, 0.688], ["O", 0.0042, 0.051, 0.6185], ["Sm", 0.6441, 0.6268, 0.7661], ["Ca", 0.7258, 0.5075, 0.8231], ["Sm", 0.3741, 0.4062, 0.7071], ["Ca", 0.3742, 0.0282, 0.9346], ["Sm", 0.6865, 0.169, 0.8202], ["O", 0.9387, 0.5, 0.6755], ["Ca", 0.8934, 0.2738, 0.8756], ["O", 0.6853, 0.4989, 0.9108], ["O", 0.2082, 0.7552, 0.6775], ["Sm", 0.4435, 0.6784, 0.93], ["Sm", 0.0876, 0.7212, 0.7698], ["Sm", 0.4483, 0.3593, 0.9298], ["O", 0.7781, 0.0315, 0.7047], ["Ca", 0.9034, 0.8316, 0.7189], ["O", 0.1933, 0.8652, 0.6179], ["O", 0.4128, 0.7393, 0.8459], ["O", 0.8225, 0.6139, 0.963], ["O", 0.3123, 0.4533, 0.9124], ["Ca", 0.0712, 0.6526, 0.6391], ["O", 0.8662, 0.244, 0.787], ["O", 0.1021, 0.3597, 0.8505], ["Ca", 0.1151, 0.0732, 0.9352], ["O", 0.752, 0.1133, 0.6156], ["O", 0.0286, 0.1906, 0.905], ["Sm", 0.7095, 0.6281, 0.6432]]}, "definitions": "The barrier for holes is the channel's valence edge less the insulator's, and that for electrons is the insulator's conduction edge less the channel's. By our own rule, the glass's valence edge passes over one filled level for every 20 anions, which in oxides usually puts it 0.2 to 0.7 eV under the highest, and with nitrogen can put it further. Its conduction edge passes over up to as many empty levels that are spread over fewer than ten atoms.", "run_times": ["r²SCAN and HSE06 on the channel's crystal in our DFT code (4 atoms): 11 s on 16 vCPUs (Intel Xeon).", "melt, quench and vibrations of the glass with PET-MAD, 6 runs (99 atoms): 1,179 to 1,565 s each on 4 vCPUs (AMD EPYC).", "r²SCAN relaxation of the glass in our DFT code, 6 runs (99 atoms): 153 to 1,030 s each on 16 vCPUs (AMD EPYC, Intel Xeon).", "levels of the glass in our DFT code, once with HSE06 and twice with dielectric-dependent PBE0, 6 runs (99 atoms): 249 to 1,017 s each on 16 vCPUs (AMD EPYC, Intel Xeon).", "melt and quench of the insulator on the channel with PET-MAD, 10 runs (285 atoms): 879 to 1,472 s each on 16 vCPUs (AMD EPYC, Intel Xeon).", "r²SCAN relaxation of the stack in our DFT code, 10 runs (375 atoms): 593 to 1,006 s each on 16 vCPUs (AMD EPYC, Intel Xeon)."]}